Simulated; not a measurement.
{"formula": "Fe3Pd4Pt", "space_group": "Pmma", "property": "magnetic ground state among collinear orders", "method": {"name": "r²SCAN", "program": "dft", "known_error": "On metals of V to Ni other than oxides and halides in our tests, it told rightly whether a magnet has a net moment or is an antiferromagnet in 82 of 96, made strong magnets' net moments 14% too large on average, and gave moments to 13 of 22 that have no magnetic order. Its competing phases and elements may have used any of our builds. Put on one zero, their energies agreed within 0.13 meV per atom in nine of ten, but about one magnetic run in fifty ended in another state."}, "notes": ["The moments are spins alone, and a site's is that within a sphere whose radius is about 0.4 of its atom's shortest bond.", "A label such as Fe1 counts that element's sites, in the structure's order.", "The values with spin–orbit coupling rest on a further run, with no atom moved and the spins started along c. All the others leave it out.", "Moments that are too large can reverse the polarisation's sign, as they do in iron.", "r²SCAN puts the magnetic metals Cr, Fe and Co too low in energy beside many of their compounds, so one that has been made can seem unstable, most of all where that element is among its competing phases.", "In our tests r²SCAN made most magnetic metals' net moments too large, a few by over half. A weak moment can be several times too large, and even a large one may not be real."], "caution": "Some of these results are doubtful; see the notes after them.", "structure": {"cell": {"a": 8.82, "b": 5.447, "c": 4.704}, "sites": [["Fe", "2a", 0, 0, 0], ["Fe", "2e", 0.25, 0, 0.3267], ["Fe", "2f", 0.25, 0.5, 0.3199], ["Pd", "4h", 0, 0.2447, 0.5], ["Pd", "4k", 0.25, 0.2489, 0.8335], ["Pt", "2b", 0, 0.5, 0]], "relaxed_in": "r²SCAN", "starting_structure": "a calculated one from the Alexandria database"}, "values": {"magnetic_order": "ferromagnetic", "kind_of_order_is_decided_in_this_method": true, "net_moment_μB_per_formula_unit": 11.26, "magnetisation_T": 1.16, "site_moments_μB": {"Fe1": 3.31, "Fe2": 3.33, "Fe3": 3.38, "Pd1": 0.31, "Pd2": 0.36, "Pt": 0.34}, "spin_polarisation_at_fermi_level_percent": -38, "with_spin_orbit": {"sizes_of_spin_moments_μB": {"Fe": 3.36, "Pd": 0.36, "Pt": 0.38}, "net_spin_moment_μB_per_formula_unit": 11.49}, "without_it_on_the_same_k_points": {"sizes_of_spin_moments_μB": {"Fe": 3.37, "Pd": 0.37, "Pt": 0.39}, "net_spin_moment_μB_per_formula_unit": 11.55}, "list_of_orders": [{"order": "parallel spins", "energy_meV_per_magnetic_atom": 0}, {"order": "spins opposed in none of the Fe1–Fe2 pairs at 2.69 Å, none of the Fe2–Fe3 pairs at 2.72 Å, all of the Fe1–Fe2 pairs at 3.86 Å and all of the Fe3–Fe3 pairs at 4.72 Å", "energy_meV_per_magnetic_atom": 84}, {"order": "spins opposed in none of the Fe1–Fe2 pairs at 2.69 Å, half of the Fe2–Fe3 pairs at 2.72 Å, none of the Fe1–Fe2 pairs at 3.86 Å and all of the Fe3–Fe3 pairs at 4.72 Å", "energy_meV_per_magnetic_atom": 101}, {"order": "spins opposed in all of the Fe1–Fe2 pairs at 2.69 Å, none of the Fe2–Fe3 pairs at 2.72 Å, none of the Fe1–Fe2 pairs at 3.86 Å and all of the Fe3–Fe3 pairs at 4.72 Å", "energy_meV_per_magnetic_atom": 157}]}, "ground_state": {"method": "r²SCAN", "program": "dft", "energy_above_hull_meV_per_atom": 58}, "notes_on_the_results": {"notes": ["By their coarse meshes of k-points, the list's energies can be several meV off.", "The polarisation is averaged over about 0.1 eV, and is negative since it favours the minority spin.", "This is the lowest state found from 26 collinear starts. The list's distances and energies, per Fe, are from rougher runs with fewer k-points, on the structure relaxed from parallel spins. With the two compared states relaxed and with the full k-points, the best other state lies 80 meV per Fe higher. The list leaves out further states, from +102 up."]}}